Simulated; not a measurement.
{"material": "amorphous Si₆₆H₂₄O₁₀ at 2.247 g/cm³", "family": "covalent amorphous films", "design": {"base": "Si", "second": "O", "second_percent": 10, "third": "H", "third_percent": 24, "fourth": null, "fourth_percent": 0, "packing": 100}, "nominal_atomic_percent": {"H": 24.0, "O": 10.0, "Si": 66.0}, "method": "One cell of this glass, which learned potentials quenched from the melt and DFT then relaxed. One cell's values scatter about the glass's. Springs hindered gas molecules from forming while it was hot, and O from bonding to C or H. The density is an input. So fast a quench leaves far more dangling bonds than a real film has, and the composition may really crystallise or unmix. VASP then calculated the cells in r²SCAN+rVV10 at one k-point, without spin. A cell counts as relaxed if no force is over 0.15 eV/Å. A learned potential proposes how the ions follow a strain or a field, and directions in which it slides are pinned. That can leave one cell's modulus a fifth too high. The moduli are Voigt's averages, an upper bound. Neighbours are counted within 0.4 Å of the sum of their covalent radii but not across four-membered rings, and their means are over the atoms other than hydrogen. The mean bond length averages each kind of bond's median, and leaves out bonds to hydrogen. The formation energy is from the elements' crystals and molecules, whose runs had their own cutoff and k-meshes, with no correction. The electrons' responses are plain r²SCAN's. The spectrum is of independent electrons on a finer mesh, with the empty bands raised by HSE06's shift. The index is at 633 nm, from ε∞ in a finite field, with that spectrum's dispersion. A defect's absorption can pull a cell's index below √ε∞.", "check_against_measurements": {"summary": "Against measurements on deposited films, at their measured densities, this method's mean error, and its root-mean-square error in a change, were: Young's modulus 15% high and 31% (9 cases, and 4 with no value); index 31% high and 76% (10 cases, and 7 with no value); dielectric constant κ 4% low and 23% (13 cases, and 1 with no value). Over amorphous materials of all sorts, they were 1% high and 2% for 50 bond lengths, and 1% high and 13% for 53 coordination numbers. The index did no better than predicting no change. No formation energy or thermal conductivity was compared.", "properties": {"Young's modulus": {"bar": "missed, with an error in a change of 31%, against a bar of 22% and 143% for predicting no change", "least_change_taken_as_resolved": "37%"}, "dielectric constant κ": {"bar": "missed, with an error in a change of 23%, against a bar of 15% and 40% for predicting no change", "least_change_taken_as_resolved": "27%"}, "mean bond length": {"bar": "missed, with an error in a change of 2.7% among films, against a bar of 2% and 22% for predicting no change", "least_change_taken_as_resolved": "4%"}, "mean coordination number": {"bar": "missed, with an error in a change of 13% (15% among films), against a bar of 10% and 69% for predicting no change", "least_change_taken_as_resolved": "17%"}}, "failed": {"refractive index": "an error in a change of 76%, against a bar of 3.5% and 18% for predicting no change"}}, "atoms_in_the_cell": {"H": 30, "O": 12, "Si": 81}, "density_g_per_cm3": 2.247, "youngs_modulus_gpa": 85.345, "mean_coordination": 3.72, "mean_bond_length_angstrom": 2.225, "formation_energy_ev_per_atom": -0.212, "pressure_gpa": 4.304, "bulk_modulus_gpa": 67.221, "shear_modulus_gpa": 33.12, "hse06_gap_between_levels_at_gamma_ev": 0.315, "failures": ["It gave no response to a field. Its ε∞ was very uneven or far too large, as a level in the gap can make it, and is left out."], "structure_from_the_learned_potential": {"cubic_cell_side_angstrom": 12.266, "positions_angstrom": {"H": [[2.769, 7.32, 10.847], [5.468, 0.473, 1.599], [2.519, 2.77, 10.636], [4.897, 6.356, 4.427], [5.18, 5.819, 8.178], [4.178, 11.218, 10.06], [9.025, 2.375, 2.166], [7.388, 1.74, 11.6], [2.778, 7.454, 5.26], [1.47, 8.857, 11.546], [1.709, 8.394, 2.89], [6.486, 8.321, 1.069], [1.623, 4.68, 10.114], [3.349, 9.318, 10.947], [2.028, 4.885, 11.929], [8.359, 12.013, 10.655], [9.494, 1.684, 12.217], [3.759, 1.098, 4.601], [3.244, 0.636, 11.55], [4.121, 2.193, 3.362], [1.629, 9.964, 4.422], [5.877, 10.391, 8.619], [0.917, 3.7, 1.299], [5.059, 7.923, 5.622], [6.221, 0.416, 9.137], [5.953, 7.432, 7.769], [6.343, 9.442, 6.599], [10.874, 3.859, 1.862], [6.984, 5.97, 11.967], [9.253, 5.422, 0.325]], "O": [[3.202, 10.163, 2.96], [5.708, 6.207, 2.088], [5.837, 9.587, 11.172], [1.53, 10.63, 1.055], [6.087, 3.753, 1.189], [4.39, 7.921, 0.458], [3.421, 2.967, 1.224], [3.141, 6.42, 2.256], [4.15, 10.609, 0.613], [4.25, 5.271, 0.162], [4.808, 2.895, 11.345], [3.077, 0.372, 1.905]], "Si": [[6.454, 0.03, 2.61], [11.588, 3.41, 10.95], [12.255, 7.223, 9.397], [1.577, 5.48, 8.876], [8.415, 9.153, 8.744], [7.021, 8.242, 7.154], [8.736, 5.662, 9.401], [5.902, 0.112, 5.825], [10.725, 7.037, 2.622], [11.016, 9.93, 11.808], [7.067, 6.683, 10.654], [6.029, 10.644, 4.247], [3.004, 0.12, 5.407], [3.763, 10.359, 4.494], [3.277, 8.798, 8.108], [4.63, 3.7, 0.453], [7.708, 2.83, 10.643], [9.447, 0.01, 9.663], [8.183, 5.019, 5.201], [3.936, 0.424, 7.486], [2.394, 3.796, 7.435], [4.369, 6.506, 1.229], [0.316, 11.145, 8.367], [0.972, 8.943, 8.214], [9.663, 11.765, 5.673], [11.616, 3.824, 3.158], [6.363, 3.886, 4.289], [8.297, 7.34, 5.416], [8.8, 9.809, 0.249], [0.675, 4.613, 0.152], [5.522, 3.407, 9.948], [0.112, 5.883, 3.776], [11.117, 4.785, 6.719], [0.171, 8.161, 11.458], [0.854, 5.699, 5.928], [6.857, 1.609, 4.305], [0.046, 1.236, 11.604], [8.744, 6.094, 1.721], [1.896, 0.539, 8.655], [10.369, 7.051, 6.526], [2.973, 11.049, 1.637], [5.545, 4.614, 7.122], [1.616, 6.99, 2.457], [8.74, 11.209, 7.759], [11.172, 9.358, 3.006], [10.035, 7.448, 8.75], [6.692, 4.883, 2.244], [7.357, 9.028, 10.835], [7.695, 8.969, 3.852], [4.54, 5.098, 5.103], [7.799, 4.601, 7.464], [2.195, 1.342, 10.791], [6.946, 0.39, 7.84], [3.245, 6.926, 9.51], [4.425, 9.339, 11.913], [0.245, 7.919, 6.273], [12.25, 6.677, 0.889], [9.431, 2.223, 9.145], [0.248, 9.655, 4.833], [5.158, 5.72, 9.762], [12.17, 10.725, 1.385], [9.319, 10.576, 3.668], [11.482, 11.664, 10.369], [9.629, 1.275, 1.365], [0.766, 2.161, 7.47], [4.441, 10.75, 8.685], [11.873, 0.77, 1.611], [0.824, 1.039, 5.396], [3.015, 1.929, 2.424], [11.386, 3.37, 8.609], [11.887, 11.48, 6.122], [7.836, 8.224, 1.644], [4.432, 2.747, 8.006], [8.973, 1.687, 5.314], [0.794, 2.011, 3.252], [9.4, 4.294, 11.172], [8.46, 11.615, 1.742], [2.427, 4.178, 5.154], [8.081, 2.321, 7.336], [10.103, 3.683, 4.911], [3.704, 8.456, 5.843]]}}, "structure_relaxed_by_dft": {"cubic_cell_side_angstrom": 12.266, "positions_angstrom": {"H": [[2.794, 7.299, 10.853], [5.457, 0.489, 1.538], [2.498, 2.808, 10.65], [4.957, 6.355, 4.566], [5.06, 5.805, 8.119], [4.152, 11.247, 10.098], [9.03, 2.329, 2.246], [7.414, 1.686, 11.585], [2.767, 7.512, 5.234], [1.503, 8.864, 11.551], [1.728, 8.399, 2.916], [6.507, 8.312, 1.048], [1.637, 4.67, 10.126], [3.331, 9.305, 10.946], [2.063, 4.899, 11.94], [8.355, 11.958, 10.569], [9.513, 1.755, 12.249], [3.712, 1.225, 4.674], [3.246, 0.656, 11.545], [4.189, 2.158, 3.337], [1.593, 10.019, 4.417], [5.87, 10.397, 8.637], [0.917, 3.693, 1.324], [5.053, 7.961, 5.585], [6.216, 0.418, 9.138], [5.959, 7.367, 7.736], [6.349, 9.423, 6.597], [10.859, 3.86, 1.862], [7.004, 5.958, 11.955], [9.272, 5.39, 0.274]], "O": [[3.124, 10.243, 2.982], [5.715, 6.218, 2.103], [5.826, 9.592, 11.164], [1.514, 10.658, 1.02], [6.115, 3.782, 1.179], [4.399, 7.937, 0.473], [3.428, 3.034, 1.275], [3.157, 6.424, 2.259], [4.138, 10.612, 0.625], [4.278, 5.29, 0.149], [4.805, 2.877, 11.389], [3.061, 0.409, 1.867]], "Si": [[6.43, 0.037, 2.561], [11.605, 3.418, 10.967], [12.251, 7.233, 9.413], [1.55, 5.483, 8.891], [8.398, 9.145, 8.742], [7.019, 8.208, 7.138], [8.745, 5.658, 9.387], [5.922, 0.092, 5.739], [10.753, 7.027, 2.623], [11.022, 9.929, 11.806], [7.077, 6.677, 10.644], [6.001, 10.631, 4.17], [2.984, 0.186, 5.427], [3.753, 10.432, 4.493], [3.307, 8.802, 8.108], [4.643, 3.72, 0.474], [7.723, 2.806, 10.652], [9.463, 12.24, 9.601], [8.227, 5.002, 5.216], [3.894, 0.417, 7.5], [2.34, 3.766, 7.446], [4.382, 6.519, 1.231], [0.328, 11.126, 8.376], [0.992, 8.925, 8.209], [9.637, 11.739, 5.651], [11.619, 3.832, 3.152], [6.425, 3.877, 4.271], [8.311, 7.331, 5.393], [8.81, 9.794, 0.228], [0.708, 4.611, 0.171], [5.512, 3.367, 9.983], [0.137, 5.874, 3.801], [11.15, 4.818, 6.725], [0.195, 8.169, 11.472], [0.915, 5.662, 5.938], [6.9, 1.593, 4.27], [0.026, 1.232, 11.633], [8.767, 6.112, 1.709], [1.87, 0.558, 8.68], [10.393, 7.067, 6.505], [2.952, 11.081, 1.623], [5.528, 4.562, 7.191], [1.635, 6.993, 2.485], [8.676, 11.188, 7.711], [11.166, 9.356, 2.998], [10.036, 7.458, 8.736], [6.72, 4.908, 2.239], [7.34, 9.026, 10.831], [7.662, 8.95, 3.826], [4.591, 5.038, 5.124], [7.799, 4.594, 7.481], [2.177, 1.373, 10.815], [6.873, 0.371, 7.802], [3.248, 6.915, 9.497], [4.409, 9.349, 11.916], [0.299, 7.891, 6.262], [0.016, 6.687, 0.894], [9.401, 2.181, 9.093], [0.237, 9.643, 4.834], [5.168, 5.697, 9.753], [12.158, 10.731, 1.388], [9.291, 10.567, 3.638], [11.49, 11.659, 10.374], [9.629, 1.271, 1.379], [0.699, 2.139, 7.501], [4.433, 10.762, 8.727], [11.874, 0.776, 1.652], [0.773, 1.044, 5.419], [3.036, 1.946, 2.443], [11.332, 3.382, 8.627], [11.851, 11.462, 6.133], [7.857, 8.218, 1.626], [4.377, 2.719, 8.079], [8.998, 1.682, 5.311], [0.82, 2.045, 3.282], [9.397, 4.28, 11.176], [8.441, 11.606, 1.694], [2.476, 4.104, 5.132], [8.037, 2.307, 7.303], [10.156, 3.66, 4.941], [3.702, 8.511, 5.821]]}}, "run_times": ["melt and quenches on learned NEPs in LAMMPS, and an anneal on PET-MAD-S 1.6, 6 runs (118 to 123 atoms): 5,078 to 6,959 s each on 4 vCPUs (AMD EPYC).", "r²SCAN+rVV10 relaxation in VASP, 6 runs (118 to 123 atoms): 572 to 1,520 s each on 16 vCPUs (AMD EPYC, Intel Xeon).", "r²SCAN response to a field in VASP, with no result, 3 runs: 88 to 6,579 s each on 16 vCPUs (AMD EPYC, Intel Xeon).", "r²SCAN+rVV10 elastic constants in VASP, 6 runs (118 to 123 atoms): 813 to 3,540 s each on 16 vCPUs (AMD EPYC, Intel Xeon).", "HSE06 levels in VASP, 4 runs (118 to 123 atoms): 110 to 775 s each on 16 vCPUs (AMD EPYC, Intel Xeon).", "r²SCAN optical spectrum in VASP, 4 runs (118 to 123 atoms): 526 to 637 s each on 16 vCPUs (AMD EPYC, Intel Xeon).", "r²SCAN response to a field in VASP (123 atoms): 2,964 s on 16 vCPUs (AMD EPYC).", "r²SCAN+rVV10 force constants in VASP (123 atoms): 1,556 s on 16 vCPUs (AMD EPYC)."]}